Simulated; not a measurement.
{"formula": "TiV5Mo4", "space_group": "P4/mmm", "property": "magnetic ground state among collinear orders", "method": {"name": "r²SCAN", "program": "dft", "known_error": "On metals of V to Ni other than oxides and halides in our tests, it told rightly whether a magnet has a net moment or is an antiferromagnet in 82 of 96, made strong magnets' net moments 14% too large on average, and gave moments to 13 of 22 that have no magnetic order. Its competing phases and elements may have used any of our builds. Put on one zero, their energies agreed within 0.13 meV per atom in nine of ten, but about one magnetic run in fifty ended in another state."}, "notes": ["The moments are spins alone, and a site's is that within a sphere whose radius is about 0.4 of its atom's shortest bond.", "A label such as V1 counts that element's sites, in the structure's order.", "Moments that are too large can reverse the polarisation's sign, as they do in iron.", "In our tests r²SCAN made most magnetic metals' net moments too large, a few by over half. A weak moment can be several times too large, and even a large one may not be real."], "caution": "Some of these results are doubtful; see the notes after them.", "structure": {"cell": {"a": 3.068, "c": 15.436}, "sites": [["Ti", "1a", 0, 0, 0], ["V", "1d", 0.5, 0.5, 0.5], ["V", "2h", 0.5, 0.5, 0.1088], ["V", "2h", 0.5, 0.5, 0.303], ["Mo", "2g", 0, 0, 0.2023], ["Mo", "2g", 0, 0, 0.4013]], "relaxed_in": "r²SCAN", "starting_structure": "a calculated one from the Alexandria database"}, "values": {"magnetic_order": "ferromagnetic", "kind_of_order_is_decided_in_this_method": false, "net_moment_μB_per_formula_unit": 1.89, "magnetisation_T": 0.15, "site_moments_μB": {"Ti": 0.15, "V1": -0.07, "V2": 0.8, "Mo1": -0.14, "Mo2": 0.05}, "spin_polarisation_at_fermi_level_percent": -18, "list_of_orders": [{"order": "spins opposed in half of the V2–V2 pairs at 3.07 Å, all at 3.36 Å and all at 12.08 Å", "energy_meV_per_magnetic_atom": 0.0}, {"order": "parallel spins", "energy_meV_per_magnetic_atom": 0}, {"order": "spins opposed in all of the V2–V2 pairs at 3.07 Å, all at 3.36 Å and none at 12.08 Å", "energy_meV_per_magnetic_atom": 1.3}, {"order": "spins opposed in none of the V2–V2 pairs at 3.07 Å, none at 3.36 Å and all at 12.08 Å", "energy_meV_per_magnetic_atom": 6.1}]}, "ground_state": {"method": "r²SCAN", "program": "dft", "energy_above_hull_meV_per_atom": 33}, "notes_on_the_results": {"notes": ["By their coarse meshes of k-points, the list's energies can be several meV off.", "The polarisation is averaged over about 0.1 eV, and is negative since it favours the minority spin.", "The magnetic order is undecided, since the lowest states are too close to rank with confidence. One of them has opposed spins and no net moment, and the values are for another.", "This is the lowest state found from 14 collinear starts. The list's distances and energies, per magnetic atom, are from rougher runs with fewer k-points, on the structure relaxed from parallel spins. With the two compared states relaxed and with the full k-points, the best other state lies 0.9 meV per magnetic atom higher. The list leaves out further states, from +10.7 up. The atoms that count as magnetic here are 2/5 of the V."]}}